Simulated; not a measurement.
{"formula": "La2IrCu3Ga4", "space_group": "P-4m2", "property": "optical response and colour of a metal", "method": {"name": "r²SCAN", "program": "dft", "known_error": "In our tests on 21 metals, its reflectance near 633 nm missed the measured one by 4 percentage points in the median, but by 19 to 28 in copper, TiN and AuAl₂, and in an earlier test by 38 in VN."}, "notes": ["The spectrum is that of independent particles, without local fields or spin–orbit coupling. The free electrons' damping isn't calculated, but taken as 0.1 eV. The transitions between bands are smeared by 0.1 eV, and their lifetimes, which would smooth peaks and dips, are left out.", "A reflectance is a flat surface's at normal incidence, and the colour is that of its mirror reflection in daylight. They and ε are means over polarisations. The film is free-standing and has that mean ε, and the sunlight is AM1.5G. The sphere is far smaller than the wavelength, and a value for a range is a mean over photon energy.", "r²SCAN puts the filled d bands of Cu too high, so any transitions from them begin too low, in a true metal by some tenths of an eV. r²SCAN misplaces the f levels of La, so the transitions from or to them are unreliable.", "The lowest plasmon is taken as the first energy at which ε₁ rises through zero with an ε₂ under 2, or under 5 if that zero is sharp. The strongest peak of energy loss can lie far higher. Over 8 eV ε₁ often grazes zero, so the plasmon can be many eV wide, and another zero could have counted. Its energy hasn't been tested against measurement."], "structure": {"cell": {"a": 4.259, "c": 10.158}, "sites": [["La", "2g", 0, 0.5, 0.2497], ["Ir", "1a", 0, 0, 0], ["Cu", "1b", 0.5, 0.5, 0], ["Cu", "2g", 0, 0.5, 0.6287], ["Ga", "1c", 0.5, 0.5, 0.5], ["Ga", "1d", 0, 0, 0.5], ["Ga", "2g", 0, 0.5, 0.8732]], "relaxed_in": "r²SCAN", "starting_structure": "a calculated one from the Alexandria database"}, "values": {"unscreened_plasma_energy_of_free_electrons_eV": 3.98, "least_unscreened_plasma_energy_over_polarisations_eV": 2.64, "polarisation_of_plasmon_and_onset": "across c", "lowest_plasmon_eV": 13.52, "interband_onset_eV": null, "reflectance_percent": {"450 nm": 49, "550 nm": 57, "633 nm": 62, "650 nm": 63}, "permittivity_at_633_nm": {"ε1": -7.4, "ε2": 16}, "interband_ε2": {"0.5 eV": 115, "0.75 eV": 53, "1 eV": 37, "1.25 eV": 25, "1.5 eV": 23, "2 eV": 15, "3 eV": 8.5, "5 eV": 8.0}, "plasmonic_quality_−ε1/ε2_at_633_nm": 0.47, "colour_CIELAB": {"L*": 80, "a*": 0, "b*": 8, "C*": 8}, "sunlight_absorbed_by_an_opaque_piece_percent": 36, "daylight_through_a_10_nm_film_percent": 30, "width_of_hyperbolic_range_eV": 0.0, "absorption_of_a_small_sphere_in_water_um2_per_um3": {"400 to 700 nm": 23, "700 to 1350 nm": 4.9}, "mean_interband_ε2_from_800_to_2500_nm": 43}, "ground_state": {"method": "r²SCAN", "program": "dft", "energy_above_hull_meV_per_atom": 35, "magnetic_order": "none"}, "notes_on_the_results": {"notes": ["The free electrons' plasma energy is 3.98 eV (4.5 across c and 2.6 along c). The plasmon is given for light polarised across c, where the crystal conducts best. That polarisation's ε₁ first rises through zero at 3.32 eV, but with an ε₂ of 7.0 that is too damped to count as a plasmon. The lowest zero that is sharp, or has little loss, is the plasmon at 13.52 eV.", "Up to 8 eV, the mean ε₂ of the transitions between bands has a local peak of 9.7 at 3.8 eV. For light polarised across c, the ε₂ of the transitions between bands is already over 1 at 0.3 eV, the lowest energy that is looked at, so no onset is given. A clear window, in which it stays under 1 just above the plasmon, is looked for only where the plasmon lies under 5 eV.", "Between 0.5 and 5 eV, a small sphere of it in water absorbs with its most prominent peak at 3.16 eV, where its cross-section for each volume is 41 μm² per μm³ and ε is −1.8 + 6.7i for the polarisation that absorbs most. By 5 eV that cross-section has risen further, to 62. The sphere's plasmon needs ε₁ near −3.5 and a small ε₂.", "From 2.36 eV to 3.31 eV, ε₁ is negative for one polarisation and positive for another, and that is the widest of several such stretches. But to count as hyperbolic it has to be larger in size than ε₂ in both, and no such range is 0.05 eV wide. Within that stretch it comes nearest at 2.92 eV, where ε is −3.5 + 8.0i across c and 2.6 + 9.7i along c."]}, "run_times": {"this_property": ["r²SCAN single point with independent-particle optics (10 atoms, 294 k-points, 147-point k-mesh for the optics, 160 bands, k·p interpolation between the k-points): 81 s on 4 vCPUs (AMD EPYC)."]}}